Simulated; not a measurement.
{"formula": "CaS", "space_group": "Fm-3m", "property": "relaxed structure and ground state", "method": {"name": "r²SCAN-L", "program": "VASP 6.6.1", "in_general": "The crystal is relaxed with density functional theory in VASP, a plane-wave PAW code, using r²SCAN-L, a meta-GGA functional that takes the density's Laplacian in place of the orbitals' kinetic energy, with spin. DFT starts from a learned potential's guess (PET-MAD or PET-OMat) where that lies near the starting structure, and from the starting structure too where the guess goes far. A few collinear magnetic orders are tried wherever a moment survives, and the relaxation keeps the starting symmetry unless such an order lowers it. All this is at 0 K, for perfectly ordered crystals, without zero-point energy, spin–orbit coupling, a Hubbard U or long-range dispersion forces. VASP gives the energies, forces and stresses, and our own optimiser moves the atoms and the cell, with the stress corrected for the finite cutoff. With moments it converges badly in VASP at these settings. In our tests on 16 small magnets a tenth of its runs failed, and only four crystals had a result after four or more hours on 16 CPUs. Four elements that it doesn't take here converged in it to energies that seem too low by over 0.1 eV per atom, and a compound could do the same.", "caveats": ["In our tests this functional took one or more elements, which it isn't run on, to energies that seem too low by over 0.1 eV per atom. A compound could do the same."]}, "values": {"volume_Å3_per_atom": 22.73, "density_g_per_cm3": 2.64, "formation_energy_eV_per_atom": -2.386, "band_gap_eV": 2.66, "least_direct_gap_eV": 3.45, "magnetic_order": "none"}, "structure": {"cell": {"a": 5.665}, "sites": [["Ca", "4a", 0, 0, 0], ["S", "4b", 0.5, 0.5, 0.5]], "relaxed_in": "r²SCAN-L", "starting_structure": "a measured one from the Crystallography Open Database", "before_relaxation": {"space_group": "Fm-3m", "cell": {"a": 5.69}, "sites": [["Ca", "4a", 0, 0, 0], ["S", "4b", 0.5, 0.5, 0.5]]}}, "measured": ["Measured at an unlisted temperature: a = 5.690 Å (Wyckoff, Crystal Structures, volume 1, 1963; COD 9008606). The relaxed volume is 1.3% smaller."], "notes_on_the_results": {"notes": ["Relaxed CaS: space group Fm-3m, 2 atoms in the primitive cell, 22.73 Å³ per atom, 2.64 g/cm³", "Neighbours: Ca has 6 S at 2.83 Å [CaS₆ octahedron]. S has 6 Ca at 2.83 Å.", "Formation energy: −2.386 eV per atom, from fcc Ca (space group Fm-3m) and orthorhombic S₈ (space group Fddd).", "Magnetism: no moments survive from a start with parallel spins.", "Band gap (r²SCAN-L): 2.66 eV, indirect, from Γ to X. The least direct gap is 3.45 eV, at X."]}, "run_times": {"this_calculation": ["VASP, r²SCAN-L single point, 2 runs (2 atoms): 23 s (5×5×5 k-mesh, spin-polarised, light settings) and 36 s (432 k-points) on 4 vCPUs (AMD EPYC).", "The learned potential PET-OMat, finite-difference Hessian to precondition DFT's relaxation (2 atoms): 13 s on 4 vCPUs (AMD EPYC).", "VASP, r²SCAN-L relaxation (2 atoms, 5×5×5 k-mesh, 2 steps): 34 s on 4 vCPUs (AMD EPYC).", "VASP, r²SCAN-L single point with band energies (2 atoms, 6×6×6 k-mesh, bands at 56 k-points): 35 s on 4 vCPUs (Intel Xeon).", "Together these used 9.4 vCPU-minutes."]}}